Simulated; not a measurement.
{"formula": "Au", "space_group": "Fm-3m", "property": "dilute substitutional solute", "of": {"solute": "Sc"}, "method": {"name": "r²SCAN supercell, relaxed in a fixed cell and corrected for its strain", "program": "dft", "known_error": "In pure non-magnetic metals, plain r²SCAN missed 22 measured heats of solution by 0.13 eV on average and up to 0.5, 32 changes of volume by 0.6 Å³ and up to 3.8, with transition metals' the worst, and 18 bindings with a vacancy by 0.07 eV and up to 0.2, and all three heats at saturation were 0.3 to 0.7 eV too high."}, "notes": ["One atom of Sc took the place of one of Au in a supercell of 48 atoms that repeats every 10.1 Å, and the atoms were relaxed in the fixed cell.", "No site between the atoms was calculated. Each relaxation kept its starting symmetry, so a lower form with less would have been missed. Zero-point motion and the entropy of vibrations are left out.", "The values leave out spin–orbit coupling."], "structure": {"cell": {"a": 4.124}, "sites": [["Au", "4a", 0, 0, 0]], "relaxed_in": "r²SCAN", "starting_structure": "a measured one from the Crystallography Open Database"}, "values": {"replaces": "Au", "heat_of_solution_from_its_element_eV": -2.55, "heat_of_solution_at_saturation_eV": 0.37, "change_of_volume_Å3_per_solute_atom": 1.8, "strongest_binding_with_a_neighbouring_vacancy_eV": -0.1}, "ground_state": {"method": "r²SCAN", "program": "dft", "energy_above_hull_meV_per_atom": 0, "magnetic_order": "none"}, "notes_on_the_results": {"notes": ["Its heat of solution is −2.55 eV, counted from hcp Sc (space group P6_3/mmc, ferromagnetic in r²SCAN, unlike the real metal; the moments lower it by about 40 meV per atom), so dissolving it gives off heat. At saturation the heat is 0.37 eV, with a chemical potential, counted from the element at 0 K, of −2.91 eV for Sc, in equilibrium with solid ScAu₄ from the Materials Project. The higher that is, the less dissolves.", "Relaxing moves the nearest atoms: 12 Au by 0.02 Å inwards on average. By the cell's stress and the host's bulk modulus, each atom of Sc would swell the crystal by 1.8 Å³, or 10% of a mean atom's volume. The Sc has next to no moment.", "Its binding energy with a vacancy of Au at 2.92 Å is −0.10 eV, so they repel. There the Sc moves 0.08 Å towards the empty site. That is counted from the solute and the vacancy in cells of their own, with every cell corrected for its strain."]}, "run_times": {"this_property": ["Choice of a supercell: 2 s on 16 vCPUs (AMD EPYC).", "r²SCAN single point, 3 runs (1 atom, 8,640 k-points): 40 to 45 s each on 4 vCPUs (AMD EPYC), summing to 2.2 min.", "r²SCAN single point, 5 runs: from 69 s (48 atoms, 3×3×3 k-mesh, spin-polarised) to 5.9 min (47 atoms, 180 k-points) on 16 vCPUs (AMD EPYC), summing to 15 min.", "r²SCAN relaxation in a fixed cell, 6 runs (3×3×3 k-mesh): from 43 s (48 atoms, 3 steps) to 93 s (47 atoms, 4 steps) on 16 vCPUs (AMD EPYC), summing to 6.4 min.", "Together these used 5.9 vCPU-hours.", "Its runs, timed or not, include those on the perfect crystal, but not any shared ones behind its elements' energies and its competing phases."]}}